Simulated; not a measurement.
{"formula": "Ti2PdCu2Zn2", "space_group": "R-3m", "property": "orbital make-up of the electronic states", "method": {"name": "r²SCAN, with Löwdin's projections of the states", "program": "our DFT code", "known_error": "In our tests on 61 crystals, our DFT code and VASP agreed within 0.05 eV on a centre and 1 point on a share nine times in ten, but another choice of orbitals often changes a share by 10 to 60% of itself, and typically moves a centre by 0.1 eV, or by 0.3 for an early metal's d and 0.7 for a metal's p."}, "notes": ["Our DFT code projects the states on free atoms' orbitals, made orthogonal by Löwdin's method, and our own script averages over energy, so counts and shares are approximate.", "A shell's centre is the mean energy of the middle 80% of its filled states, over all its element's atoms, and its marks are the means around their 10% and 90% points. Its count includes its share of the bonds, so a formally empty shell has one too.", "In our tests against measurement (in arXiv:1505.05245 and arXiv:2007.11150), r²SCAN put the d states of Zn and Cd 1.6 to 3.2 eV too high.", "Energies are from the Fermi level, and states are counted down to −12 eV, or −17 for Ti 3d and Zn 3d. A shell may have gaps between its marks, so its centre is a mean and needn't be a level. Weight in a distant band can pull a mark far out, and the centre too.", "Densities of states are of both spins, and are converged to about 5%, except beside narrow peaks and in dips. Those at the Fermi level are averaged over about 0.1 eV, so beside a steep edge they take in its tail.", "The rest of the states lies in shells that aren't named, such as most elements' outer s, or in no orbital, as between the atoms. Most metals' empty p shells aren't projected on, so their neighbours' counts and shares take in part of that weight.", "The remaining notes are on the crystal's structure and ground state.", "r²SCAN can give a metal moments that are too large, or that the real one lacks, and can choose the wrong order."], "caution": "The crystal's structure or ground state is in some doubt; see the notes after the results.", "structure": {"cell": {"a": 4.266, "c": 18.49}, "sites": [["Ti", "6c", 0, 0, 0.4327], ["Pd", "3a", 0, 0, 0], ["Cu", "6c", 0, 0, 0.1523], ["Zn", "6c", 0, 0, 0.2879]], "relaxed_in": "r²SCAN", "starting_structure": "a calculated one from the Alexandria database"}, "values": {"filled_shells": {"Ti 3d": {"electrons_per_atom": 3.1, "centre_eV": -1.71, "lower_mark_eV": -4.8, "upper_mark_eV": -0.4}, "Pd 4d": {"electrons_per_atom": 9.4, "centre_eV": -3.34, "lower_mark_eV": -5.1, "upper_mark_eV": -1.9}, "Cu 3d": {"electrons_per_atom": 9.7, "centre_eV": -3.33, "lower_mark_eV": -4.3, "upper_mark_eV": -2.4}, "Zn 3d": {"electrons_per_atom": 9.9, "centre_eV": -7.47, "lower_mark_eV": -7.7, "upper_mark_eV": -7.0}}, "states_at_the_fermi_level_per_eV_per_atom": 0.31, "mean_states_per_eV_per_atom_in_ranges_from_the_fermi_level": {"−1.5 to 0 eV": 0.65, "−0.3 to 0 eV": 0.4, "0 to 0.3 eV": 0.34, "0 to 1.5 eV": 0.66}, "shares_at_the_fermi_level_percent": {"Ti 3d": 61, "Pd 4d": 8, "Cu 3d": 7, "Zn 3d": 1, "the rest": 24}, "states_at_the_fermi_level_per_eV_per_atom_of_its_element": {"Ti 3d": 0.66, "Pd 4d": 0.17, "Cu 3d": 0.074, "Zn 3d": 0.007}}, "ground_state": {"method": "r²SCAN", "program": "our DFT code", "energy_above_hull_meV_per_atom": 82, "magnetic_order": "antiferromagnetic"}, "notes_on_the_results": {"notes": ["Within 1.5 eV of the Fermi level the density of states, per eV and atom and averaged over about 0.1 eV, is highest (1.03) at −0.75 eV. It stays above half of that from −1.18 to −0.28 eV. Within 1.5 eV of the Fermi level it is lowest (0.31) at the Fermi level.", "The remaining notes are on the crystal's structure and ground state.", "In its magnetic order, a distortion strains the crystal by up to 0.4%, which is averaged out in the structure that is given."]}, "run_times": {"this_property": ["Our DFT code, r²SCAN single point with density of states (14 atoms, 240 k-points, 1,760-point k-mesh for the density of states, spin-polarised): 1.9 min on 16 vCPUs (Intel Xeon)."]}}